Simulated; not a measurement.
{"formula": "MgHgSe2", "space_group": "P-4m2", "property": "point defect", "of": {"defect": "La on Hg's site"}, "method": {"name": "HSE06 supercell at one k-point, with the atoms held where r²SCAN+rVV10 left them after a search in PBEsol, and corrected for its size", "program": "VASP 6.6.1, with our DFT code for the band gap and the permittivities, and pydefect 0.10.1 for the correction"}, "notes": ["Charges from +1 to −1 were calculated, in a supercell of 48 atoms whose images lie 11.3 Å apart. There, at one mean-value k-point, away from Γ, VASP relaxed eight defect structures with PBEsol, and then, with r²SCAN+rVV10, the best at each charge that the defect held. A relaxation stops, often at its first step in the second functional, once it is predicted to gain under 4 meV more in the first or 8 meV in the second, and that gain is counted. One that runs out of steps may have up to 50 meV left. The size correction (after Kumagai and Oba) uses a static permittivity of 10.6 to 14.7 by axis.", "Only the nearest neighbours are listed, so longer bonds may be left out.", "A shallow level's depth isn't the hybrid's own, since the model takes its mass and permittivity from the study in r²SCAN.", "The remaining notes are on the crystal's structure and ground state.", "Without spin–orbit coupling, a narrow gap in r²SCAN+rVV10 of a compound of Sb, Te, Hg or Tl can be too wide as well as too narrow."], "caution": "Some of these results are doubtful; see the notes after them.", "values": {"host_band_gap_eV": 1.51, "stable_charges": [1, 0], "transition_levels": [{"charges": "+1/0", "above_valence_band_eV": 1.5, "below_conduction_band_eV": 0.01, "kind": "shallow donor"}]}, "structure": {"cell": {"a": 4.298, "c": 5.941}, "sites": [["Mg", "1a", 0, 0, 0], ["Hg", "1c", 0.5, 0.5, 0.5], ["Se", "2g", 0, 0.5, 0.2355]], "relaxed_in": "r²SCAN+rVV10", "starting_structure": "a guess, made by putting other elements into a structure that a learned potential had relaxed, and scaling its cell"}, "ground_state": {"method": "r²SCAN+rVV10", "program": "our DFT code", "energy_above_hull_meV_per_atom": 37, "magnetic_order": "none"}, "notes_on_the_results": {"notes": ["VASP then ran HSE06 on two of the defect's structures and on the perfect cell, with the atoms held. Those are the states that were stable in r²SCAN or might become so, with any other spin that lay lowest in PBEsol but that neither of the two could hold, and the hybrid hasn't tested any other charge. The valence-band top is the perfect cell's highest level, moved by r²SCAN's step from its k-point to the true top, and the gap of 1.5 eV is HSE06's by our DFT code. These values leave out spin–orbit coupling, which narrows the ground state's gap by 0.10 eV.", "As the Fermi level rises through the gap, the defect's charge goes from +1 to 0. (+1/0) is shallow: no deeper state of its electron was found, and a hydrogen-like model with a calculated band mass of 0.13 free-electron masses binds it by roughly 0.01 eV. No negative state was found to be stable in the gap.", "Counting from the valence-band top, the study from r²SCAN+rVV10's energies, in the same gap, has (+1/0) shallow, about 0.01 eV from the conduction-band bottom by a hydrogen-like model.", "At a charge of +1, it has 4 Se at 2.85 Å, where Hg had 4 Se at 2.66 Å.", "In HSE06 some of the charge is in a band at a charge of 0, so that state is left out.", "Where La has a partly filled d or f shell, its levels are less sure, since its structures and spins come from semilocal functionals, and a hybrid too can misplace such a shell. At a charge of −1 the extra electrons spread widely from each of the search's usual starting structures that settled in PBEsol, whose conduction band lies too low. So two distorted starting structures were relaxed again at a k-point where that band lies 0.69 eV higher. The lowest structure that kept those electrons localised was relaxed in r²SCAN+rVV10 at the usual k-point, and kept them there too.", "These further numbers aren't settled. A state at a charge of 0 isn't counted, since some of the charge is in a band. If it is counted, then by HSE06's own states, at +1 and 0, (+1/0) lies 0.84 eV inside the conduction band. The energy of so spread an electron depends on the cell. At its one k-point, the perfect crystal's lowest empty level lies 1.04 eV above the conduction-band bottom, and the electron gains up to 0.10 eV by exchange with itself.", "Another form of this crystal is 2 meV per atom lower, so this one may be unstable to a distortion that this supercell can't hold."], "on_the_method": {"known_error": "Twenty donors' levels were 0.13 eV from measured ones on average, but the eight deeper than 0.1 eV were 0.3 off and the worst 1.2."}}, "run_times": {"this_property": ["Our DFT code, r²SCAN single point, 2 runs (4 atoms): 6 s (96 k-points) and 11 s (360 k-points) on 4 vCPUs (AMD EPYC).", "Our DFT code, r²SCAN single point with band energies, 2 runs (4 atoms, 96 k-points): 6 s (bands at 3 k-points) and 12 s (bands at 78 k-points) on 4 vCPUs (AMD EPYC).", "Our DFT code, HSE06 single point with band energies (4 atoms, 245 k-points, bands at 3 k-points): 43 s on 16 vCPUs (AMD EPYC).", "Our DFT code, r²SCAN single point with band energies (4 atoms, 245 k-points, bands at 4 k-points): 6 s on 4 vCPUs (AMD EPYC).", "Our DFT code, r²SCAN DFPT Γ-point phonons, permittivity and Born charges with their ground state (4 atoms, 192 k-points, 800-point k-mesh for the density and further k-points of its own for the field's response): 79 s on 4 vCPUs (AMD EPYC).", "Our DFT code, r²SCAN DFPT Γ-point phonons with their ground state (4 atoms, 768 k-points): 23 s on 16 vCPUs (AMD EPYC).", "pydefect, finite-size charge corrections, 11 runs: 2 to 3 s each on 4 vCPUs (AMD EPYC), summing to 28 s.", "Its runs, timed or not, include those on the perfect crystal, and the semilocal search for the defect's structures."]}}